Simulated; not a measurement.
{"material": "amorphous B₀.₆Sm₀.₄O₁.₅ on monolayer WSe₂", "family": "amorphous insulators on monolayer channels", "design": {"channel": "WSe2", "host": "B", "guest": "Sm", "share": 0.4, "nitrogen": 0}, "what": "one periodic stack of amorphous B₀.₆Sm₀.₄O₁.₅ and monolayer WSe₂, with two interfaces", "formula": "Sm22W12B32H8O85Se24", "method": "A stack is periodic, with one perfect trigonal prismatic sheet of 12 formula units between the two faces of a film of the insulator. The film was melted and quenched alone by the learned potential PET-MAD, with every mass set to 25 u, and four hydrogens on each face, which extra anions balance (two H₂O in an oxide). Restraints kept it within 21 Å, the anions apart, and each hydrogen on an anion near its face. That potential, with D3's dispersion, laid the sheet on the film and set the stack's height. Then r²SCAN+rVV10 relaxed its atoms for up to about eight steps at Γ, and r²SCAN at one other k-point lined up the sheet and the film's middle by the potentials at their atoms. The insulator's edges are medians over 6 cells of the glass alone, which PET-MAD quenched and r²SCAN relaxed. They are from PBE0 with 1/ε∞ of exact exchange, in one snapshot of PET-MAD's zero-point and 300 K vibrations. The sheet is cut from the 2H crystal, as r²SCAN+rVV10 relaxes that. Its edges are the free sheet's in HSE06, each moved as spin–orbit coupling moves r²SCAN's. The code is our DFT code, but for the crystal, the spin–orbit shifts and the glass's ε∞, which are VASP's.", "check_against_measurements": {"summary": "This method failed its check, against 20 barriers for holes by photoemission on MoS₂ and WS₂ of one or more layers. A change of insulator was 1.31 eV off (root mean square), where 0.5 was allowed and predicting no change gives 1.28. The values were 1.0 eV off, and the worst, one each of TiO₂ and ZnO, 2.5 eV. Three changes of channel on silica were 0.95 eV off, against 0.57. Six conduction edges by internal photoemission were from 0.4 eV too low to 1.4 eV too high. These figures are from before hydrogen was tethered to the anions in the melt. The channel's gap, which the barrier for electrons subtracts, is unchecked, as are the density, the permittivity and the bonds.", "properties": {}}, "known_limit": "Where our DFT code holds a lanthanide's 4f shell in the core, it uses pslibrary's PAW files with an added f projector. That projector was set by agreement with VASP, so a repeat in VASP isn't wholly independent.", "caveats": ["The barriers rest on the dipoles of the film's faces, which the potential and the assumed amount of hydrogen set, and the standard errors leave that out. The potential feels no long-range field, and nothing keeps a film unpolarised. So a stack's barriers are for the film's middle, between faces whose own can differ by 2 eV. An insulator that is grown on a sheet may meet it quite differently, and its screening of the sheet's gap isn't included.", "A stack has a gap if r²SCAN gives it over 0.3 eV at its one k-point. The others are averaged in, and the mean is unsound if they are the majority.", "The learned potential treated Sm as Y. DFT has Sm with its 4f shell in the core, so the edges leave out any 4f levels.", "By our own rule, a cell is partly crystallised if its cations' strongest Bragg peak is over half a perfect crystal's. Glassy ones have 0.15 to 0.4 of it, and some lie between.", "The hybrid's gaps of these glasses can miss those of real films by about 2 eV either way. Silica's is 9.9 eV against a measured 8.9 (Afanas'ev and Stesmans, 2000).", "The quick quench leaves defects in some films, such as molecules of water, or silicon with under four anions."], "this_stack": {"electron_barrier_ev": 1.978, "hole_barrier_ev": 3.501, "r2scan_gap_at_one_k_point_ev": 2.255}, "mean_of_all_stacks": {"electron_barrier_ev": 2.225, "hole_barrier_ev": 3.255, "percent_with_a_gap": 100.0}, "partly_crystallised": false, "strongest_bragg_peak_of_the_cations": 0.147, "closest_pair_across_without_hydrogen": {"atoms": "Se–B", "angstrom": 2.89}, "hydrogens_on_no_anion": 0, "oxygens_with_two_or_more_hydrogens": 2, "quench_ps": 15.3, "structure_from_learned_potential": {"lattice_angstrom": [[11.424, 0.0, 0.0], [-5.712, 9.894, 0.0], [0.0, 0.0, 25.524]], "sites_fractional": [["W", 0.1641, 0.6665, 0.0537], ["Se", 0.8318, 0.3337, 0.9885], ["Se", 0.8299, 0.3323, 0.1188], ["W", 0.3313, 0.9992, 0.0525], ["Se", 0.9966, 0.6658, 0.9886], ["Se", 0.9978, 0.6668, 0.119], ["W", 0.1633, 0.1655, 0.053], ["Se", 0.8292, 0.8318, 0.9887], ["Se", 0.8309, 0.8328, 0.1194], ["W", 0.3318, 0.4991, 0.0541], ["Se", 0.9962, 0.1661, 0.9887], ["Se", 0.9978, 0.1654, 0.1189], ["W", 0.4972, 0.8319, 0.0534], ["Se", 0.1653, 0.4994, 0.99], ["Se", 0.1646, 0.4998, 0.1191], ["W", 0.4972, 0.3325, 0.0529], ["Se", 0.1627, 0.9981, 0.9876], ["Se", 0.165, 0.9989, 0.1178], ["W", 0.6638, 0.6654, 0.0541], ["Se", 0.3302, 0.3329, 0.9878], ["Se", 0.3304, 0.3309, 0.1185], ["W", 0.8306, 0.9989, 0.0539], ["Se", 0.4977, 0.6649, 0.9884], ["Se", 0.4975, 0.6663, 0.1193], ["W", 0.6639, 0.1664, 0.0531], ["Se", 0.3308, 0.8314, 0.9879], ["Se", 0.3307, 0.8334, 0.118], ["W", 0.8303, 0.4997, 0.0539], ["Se", 0.4979, 0.166, 0.9875], ["Se", 0.4969, 0.1662, 0.1175], ["W", 0.9959, 0.8319, 0.0535], ["Se", 0.6641, 0.4994, 0.9888], ["Se", 0.663, 0.498, 0.1191], ["W", 0.9974, 0.3322, 0.0541], ["Se", 0.6643, 0.9988, 0.9884], ["Se", 0.6631, 0.9997, 0.1185], ["O", 0.757, 0.6271, 0.6631], ["O", 0.125, 0.4675, 0.6077], ["B", 0.3243, 0.5479, 0.7583], ["B", 0.4283, 0.0316, 0.8512], ["O", 0.7506, 0.9598, 0.7291], ["B", 0.2438, 0.1409, 0.294], ["O", 0.7585, 0.745, 0.5252], ["Sm", 0.9902, 0.3195, 0.4832], ["O", 0.9577, 0.5518, 0.4364], ["O", 0.997, 0.1746, 0.7887], ["Sm", 0.1951, 0.869, 0.5461], ["B", 0.1066, 0.5712, 0.7579], ["B", 0.7901, 0.8649, 0.7263], ["O", 0.0219, 0.6705, 0.6666], ["B", 0.5106, 0.751, 0.4228], ["Sm", 0.12, 0.9581, 0.8488], ["O", 0.8225, 0.9823, 0.8357], ["O", 0.8933, 0.1872, 0.5596], ["O", 0.8935, 0.8233, 0.8617], ["O", 0.4732, 0.1747, 0.854], ["O", 0.6225, 0.3679, 0.2824], ["Sm", 0.1939, 0.6548, 0.4163], ["O", 0.625, 0.8037, 0.4509], ["O", 0.2599, 0.0632, 0.4832], ["O", 0.8055, 0.7858, 0.379], ["B", 0.4848, 0.3378, 0.516], ["O", 0.2108, 0.9443, 0.6948], ["B", 0.6231, 0.5831, 0.6695], ["O", 0.3676, 0.9557, 0.3102], ["O", 0.4162, 0.0077, 0.2146], ["O", 0.7064, 0.5396, 0.3864], ["O", 0.9015, 0.5283, 0.5974], ["Sm", 0.2027, 0.3148, 0.8352], ["B", 0.1321, 0.0326, 0.4733], ["B", 0.9003, 0.3453, 0.7371], ["O", 0.4457, 0.3715, 0.8365], ["O", 0.6613, 0.1991, 0.6294], ["O", 0.8504, 0.0913, 0.455], ["B", 0.5573, 0.7187, 0.3286], ["O", 0.603, 0.6273, 0.3344], ["O", 0.7509, 0.4988, 0.7697], ["O", 0.0795, 0.0378, 0.4243], ["O", 0.5052, 0.439, 0.4837], ["Sm", 0.2635, 0.7762, 0.688], ["O", 0.5395, 0.2577, 0.3982], ["Sm", 0.1651, 0.1706, 0.5701], ["O", 0.3935, 0.6998, 0.4529], ["O", 0.1202, 0.762, 0.4706], ["O", 0.7385, 0.5721, 0.8712], ["O", 0.5817, 0.6482, 0.6303], ["O", 0.6566, 0.7603, 0.8517], ["O", 0.9288, 0.2899, 0.6952], ["O", 0.0517, 0.1067, 0.867], ["O", 0.1759, 0.0774, 0.3407], ["Sm", 0.9108, 0.698, 0.7326], ["B", 0.4059, 0.2355, 0.8347], ["O", 0.1211, 0.617, 0.877], ["B", 0.456, 0.6031, 0.6065], ["O", 0.9415, 0.0442, 0.6096], ["B", 0.7922, 0.8508, 0.8522], ["B", 0.2023, 0.3632, 0.3969], ["O", 0.8941, 0.8896, 0.6916], ["O", 0.2702, 0.5258, 0.8587], ["B", 0.9701, 0.6609, 0.6189], ["B", 0.7177, 0.6577, 0.3688], ["Sm", 0.4446, 0.0753, 0.4445], ["B", 0.1298, 0.1205, 0.3798], ["O", 0.159, 0.5402, 0.5186], ["O", 0.7965, 0.2562, 0.4329], ["Sm", 0.8136, 0.8108, 0.6079], ["O", 0.1469, 0.4356, 0.4181], ["O", 0.338, 0.4165, 0.4006], ["B", 0.3011, 0.8508, 0.3479], ["O", 0.2805, 0.1621, 0.8098], ["B", 0.1443, 0.9901, 0.727], ["B", 0.8065, 0.6679, 0.5088], ["O", 0.8444, 0.3809, 0.5286], ["Sm", 0.4826, 0.1499, 0.5809], ["O", 0.4163, 0.9661, 0.5284], ["O", 0.9962, 0.4449, 0.7677], ["O", 0.2364, 0.0343, 0.6034], ["B", 0.8416, 0.4867, 0.5486], ["O", 0.4028, 0.1637, 0.6678], ["O", 0.0396, 0.9862, 0.5132], ["Sm", 0.8493, 0.8966, 0.451], ["O", 0.5389, 0.4985, 0.7058], ["O", 0.0477, 0.3805, 0.8773], ["Sm", 0.5762, 0.8705, 0.7928], ["O", 0.1852, 0.062, 0.2504], ["O", 0.2313, 0.5878, 0.7393], ["Sm", 0.5387, 0.8644, 0.52], ["O", 0.768, 0.538, 0.5263], ["Sm", 0.3739, 0.2942, 0.7238], ["O", 0.7634, 0.2979, 0.7458], ["Sm", 0.7192, 0.3986, 0.4439], ["O", 0.1671, 0.2992, 0.5087], ["B", 0.2085, 0.4227, 0.6287], ["O", 0.8957, 0.7133, 0.4675], ["Sm", 0.5978, 0.5729, 0.8034], ["B", 0.8512, 0.0599, 0.5775], ["Sm", 0.3428, 0.4898, 0.4887], ["O", 0.212, 0.7232, 0.3363], ["B", 0.1719, 0.5787, 0.5693], ["O", 0.7434, 0.7517, 0.7561], ["B", 0.3014, 0.0276, 0.6511], ["O", 0.4992, 0.7485, 0.3693], ["O", 0.6184, 0.0392, 0.4605], ["O", 0.457, 0.8977, 0.7293], ["O", 0.2784, 0.4113, 0.7579], ["O", 0.1593, 0.2921, 0.6417], ["B", 0.9549, 0.0883, 0.8303], ["O", 0.7273, 0.948, 0.5693], ["O", 0.1176, 0.2339, 0.3785], ["O", 0.4027, 0.2965, 0.5599], ["O", 0.3362, 0.8905, 0.3986], ["O", 0.1008, 0.6842, 0.7595], ["B", 0.3867, 0.9753, 0.2606], ["O", 0.4474, 0.6472, 0.5585], ["Sm", 0.5525, 0.1058, 0.7031], ["B", 0.9907, 0.6722, 0.4575], ["O", 0.5541, 0.2655, 0.5063], ["B", 0.6899, 0.3663, 0.7575], ["O", 0.2962, 0.9432, 0.8637], ["O", 0.3814, 0.962, 0.6387], ["O", 0.5553, 0.2793, 0.751], ["O", 0.9807, 0.7623, 0.5881], ["O", 0.0666, 0.909, 0.7667], ["O", 0.345, 0.5134, 0.6355], ["Sm", 0.8725, 0.3187, 0.6144], ["O", 0.5553, 0.771, 0.2811], ["B", 0.1535, 0.5168, 0.8719], ["O", 0.3567, 0.2603, 0.294], ["Sm", 0.9803, 0.1238, 0.7012], ["O", 0.4495, 0.6433, 0.7729], ["O", 0.5192, 0.9954, 0.8362], ["O", 0.2145, 0.7033, 0.5895], ["Sm", 0.4919, 0.3889, 0.3554], ["B", 0.7507, 0.124, 0.4471], ["O", 0.161, 0.1134, 0.7151], ["H", 0.6696, 0.3228, 0.2944], ["H", 0.2408, 0.1017, 0.22], ["H", 0.5406, 0.2989, 0.2654], ["H", 0.5975, 0.7454, 0.2543], ["H", 0.1972, 0.707, 0.8712], ["H", 0.7801, 0.5194, 0.8625], ["H", 0.959, 0.3648, 0.8857], ["H", 0.8125, 0.671, 0.8722]]}, "structure_after_r2scan": {"lattice_angstrom": [[11.424, 0.0, 0.0], [-5.712, 9.894, 0.0], [0.0, 0.0, 25.524]], "sites_fractional": [["W", 0.1402, 0.6769, 0.0558], ["Se", 0.8069, 0.3423, 0.9892], ["Se", 0.8055, 0.3422, 0.1203], ["W", 0.3084, 0.0091, 0.0551], ["Se", 0.9742, 0.6758, 0.9892], ["Se", 0.9721, 0.6754, 0.1205], ["W", 0.1394, 0.1755, 0.0544], ["Se", 0.8063, 0.8418, 0.9891], ["Se", 0.8067, 0.8426, 0.1202], ["W", 0.3074, 0.509, 0.0553], ["Se", 0.9725, 0.176, 0.9891], ["Se", 0.9731, 0.1745, 0.1203], ["W", 0.473, 0.8418, 0.0552], ["Se", 0.1401, 0.5096, 0.9918], ["Se", 0.1401, 0.5089, 0.1209], ["W", 0.4725, 0.3418, 0.0543], ["Se", 0.1415, 0.0077, 0.9897], ["Se", 0.1401, 0.0088, 0.1196], ["W", 0.6397, 0.676, 0.0549], ["Se", 0.3057, 0.3423, 0.9888], ["Se", 0.3062, 0.3411, 0.1201], ["W", 0.8067, 0.0088, 0.0545], ["Se", 0.473, 0.6756, 0.9895], ["Se", 0.4737, 0.6756, 0.1207], ["W", 0.6396, 0.1756, 0.0547], ["Se", 0.3066, 0.8417, 0.9897], ["Se", 0.3076, 0.8431, 0.1212], ["W", 0.8065, 0.5091, 0.0546], ["Se", 0.4733, 0.1753, 0.989], ["Se", 0.4739, 0.1775, 0.1199], ["W", 0.9725, 0.8412, 0.0547], ["Se", 0.6393, 0.5094, 0.9896], ["Se", 0.6392, 0.5083, 0.12], ["W", 0.9724, 0.3413, 0.0554], ["Se", 0.639, 0.0082, 0.9893], ["Se", 0.6405, 0.0094, 0.1201], ["O", 0.7632, 0.6397, 0.6665], ["O", 0.1451, 0.4546, 0.6025], ["B", 0.3043, 0.5345, 0.7695], ["B", 0.4672, 0.0456, 0.8383], ["O", 0.7495, 0.9849, 0.731], ["B", 0.2203, 0.1197, 0.2937], ["O", 0.7614, 0.7411, 0.5248], ["Sm", 0.9921, 0.3235, 0.4758], ["O", 0.9647, 0.5332, 0.4351], ["O", 0.0072, 0.16, 0.8019], ["Sm", 0.197, 0.864, 0.5484], ["B", 0.1036, 0.5935, 0.7738], ["B", 0.7748, 0.8787, 0.7258], ["O", 0.0222, 0.6547, 0.6792], ["B", 0.5106, 0.7446, 0.4193], ["Sm", 0.1453, 0.9184, 0.841], ["O", 0.8376, 0.9539, 0.8391], ["O", 0.8932, 0.1888, 0.549], ["O", 0.8913, 0.7738, 0.8397], ["O", 0.4878, 0.1733, 0.8548], ["O", 0.6144, 0.342, 0.2639], ["Sm", 0.1958, 0.656, 0.4103], ["O", 0.6227, 0.7782, 0.4471], ["O", 0.2646, 0.0642, 0.4879], ["O", 0.8151, 0.7785, 0.3738], ["B", 0.5037, 0.3434, 0.5141], ["O", 0.2179, 0.939, 0.6949], ["B", 0.6302, 0.6008, 0.6722], ["O", 0.3382, 0.9352, 0.2932], ["O", 0.5075, 0.081, 0.2253], ["O", 0.7161, 0.5334, 0.3693], ["O", 0.8997, 0.5177, 0.6092], ["Sm", 0.2107, 0.2963, 0.8485], ["B", 0.1356, 0.03, 0.479], ["B", 0.9126, 0.3757, 0.7402], ["O", 0.4396, 0.3541, 0.8436], ["O", 0.6751, 0.1783, 0.6322], ["O", 0.8466, 0.0805, 0.4468], ["B", 0.5593, 0.7225, 0.3242], ["O", 0.6082, 0.6336, 0.3273], ["O", 0.7476, 0.5043, 0.7711], ["O", 0.0862, 0.0367, 0.4294], ["O", 0.5357, 0.4481, 0.481], ["Sm", 0.2693, 0.753, 0.6836], ["O", 0.5356, 0.2548, 0.3911], ["Sm", 0.1837, 0.1872, 0.5741], ["O", 0.3968, 0.7051, 0.4505], ["O", 0.1021, 0.7533, 0.4698], ["O", 0.7379, 0.5251, 0.8753], ["O", 0.5947, 0.6757, 0.6351], ["O", 0.6663, 0.7388, 0.8582], ["O", 0.9656, 0.3281, 0.7037], ["O", 0.0671, 0.0615, 0.87], ["O", 0.1821, 0.0684, 0.3458], ["Sm", 0.9078, 0.712, 0.7405], ["B", 0.4136, 0.2243, 0.8339], ["O", 0.17, 0.6329, 0.8765], ["B", 0.468, 0.633, 0.6133], ["O", 0.9488, 0.0845, 0.6157], ["B", 0.8007, 0.8183, 0.8481], ["B", 0.2152, 0.3585, 0.3938], ["O", 0.8838, 0.9007, 0.6953], ["O", 0.2982, 0.5134, 0.8783], ["B", 0.9732, 0.649, 0.6308], ["B", 0.7246, 0.6543, 0.359], ["Sm", 0.4412, 0.0684, 0.4387], ["B", 0.1352, 0.1145, 0.3837], ["O", 0.1669, 0.5383, 0.515], ["O", 0.7842, 0.2446, 0.4325], ["Sm", 0.8358, 0.8252, 0.6079], ["O", 0.1677, 0.4394, 0.4131], ["O", 0.3501, 0.4053, 0.3956], ["B", 0.2867, 0.8412, 0.3354], ["O", 0.2956, 0.147, 0.8054], ["B", 0.151, 0.9947, 0.7205], ["B", 0.7893, 0.6445, 0.5145], ["O", 0.8542, 0.3954, 0.5324], ["Sm", 0.4984, 0.148, 0.5818], ["O", 0.4236, 0.9623, 0.5266], ["O", 0.9813, 0.4714, 0.7775], ["O", 0.25, 0.0406, 0.6045], ["B", 0.8386, 0.4851, 0.5595], ["O", 0.4171, 0.1521, 0.6704], ["O", 0.0415, 0.9758, 0.5189], ["Sm", 0.8513, 0.8839, 0.4491], ["O", 0.5391, 0.5076, 0.7045], ["O", 0.0656, 0.393, 0.878], ["Sm", 0.5748, 0.8533, 0.7948], ["O", 0.1308, 0.0349, 0.2569], ["O", 0.2189, 0.5893, 0.7563], ["Sm", 0.5483, 0.8613, 0.5181], ["O", 0.7574, 0.5375, 0.5475], ["Sm", 0.3721, 0.2967, 0.7184], ["O", 0.7724, 0.3188, 0.7387], ["Sm", 0.717, 0.4029, 0.4381], ["O", 0.1765, 0.2947, 0.5041], ["B", 0.2442, 0.4535, 0.634], ["O", 0.8608, 0.6536, 0.4688], ["Sm", 0.5908, 0.5549, 0.8092], ["B", 0.8615, 0.0728, 0.5745], ["Sm", 0.3576, 0.4885, 0.4851], ["O", 0.2019, 0.7107, 0.3272], ["B", 0.1783, 0.569, 0.5661], ["O", 0.7074, 0.7619, 0.7533], ["B", 0.3111, 0.0199, 0.6515], ["O", 0.4966, 0.7435, 0.366], ["O", 0.6112, 0.0175, 0.4502], ["O", 0.4597, 0.8695, 0.7265], ["O", 0.256, 0.3973, 0.7663], ["O", 0.2347, 0.336, 0.6479], ["B", 0.9703, 0.0566, 0.8371], ["O", 0.7496, 0.9512, 0.5645], ["O", 0.1213, 0.2269, 0.3802], ["O", 0.4224, 0.3122, 0.5581], ["O", 0.3284, 0.8912, 0.3849], ["O", 0.1071, 0.7122, 0.7784], ["B", 0.4252, 0.0062, 0.2585], ["O", 0.4515, 0.6454, 0.5619], ["Sm", 0.5661, 0.0932, 0.7118], ["B", 0.9796, 0.6466, 0.4586], ["O", 0.5603, 0.2612, 0.5034], ["B", 0.6913, 0.3746, 0.7553], ["O", 0.3497, 0.9318, 0.8512], ["O", 0.3783, 0.9454, 0.6351], ["O", 0.558, 0.2862, 0.7526], ["O", 0.9939, 0.7559, 0.6004], ["O", 0.0714, 0.9319, 0.7625], ["O", 0.3561, 0.5793, 0.648], ["Sm", 0.8894, 0.3112, 0.6168], ["O", 0.558, 0.7838, 0.2789], ["B", 0.1862, 0.5208, 0.88], ["O", 0.3334, 0.2352, 0.2843], ["Sm", 0.9857, 0.138, 0.7144], ["O", 0.4323, 0.6229, 0.7833], ["O", 0.5677, 0.0474, 0.8087], ["O", 0.2081, 0.6864, 0.5899], ["Sm", 0.4937, 0.3785, 0.3381], ["B", 0.745, 0.1107, 0.4412], ["O", 0.1643, 0.1119, 0.7017], ["H", 0.7084, 0.3673, 0.265], ["H", 0.1608, 0.0715, 0.2224], ["H", 0.5685, 0.2526, 0.2468], ["H", 0.6031, 0.7675, 0.2504], ["H", 0.2548, 0.7177, 0.8732], ["H", 0.7668, 0.4685, 0.8583], ["H", 0.9813, 0.3936, 0.8765], ["H", 0.8145, 0.6182, 0.8698]]}, "definitions": "The barrier for holes is the channel's valence edge less the insulator's, and that for electrons is the insulator's conduction edge less the channel's. By our own rule, the glass's valence edge passes over one filled level for every 20 anions, which in oxides usually puts it 0.2 to 0.7 eV under the highest, and with nitrogen can put it further. Its conduction edge passes over up to as many empty levels that are spread over fewer than ten atoms.", "run_times": ["r²SCAN and HSE06 on the channel in our DFT code, 2 runs (3 to 12 atoms): 24 to 45 s each on 16 vCPUs (AMD EPYC, Intel Xeon).", "melt, quench and vibrations of the glass with PET-MAD, 6 runs (115 atoms): 2,542 to 2,805 s each on 4 vCPUs (AMD EPYC).", "r²SCAN relaxation of the glass in our DFT code, 6 runs (115 atoms): 253 to 701 s each on 16 vCPUs (AMD EPYC, Intel Xeon).", "levels of the glass in our DFT code, once with HSE06 and twice with dielectric-dependent PBE0, 6 runs (115 atoms): 222 to 507 s each on 16 vCPUs (AMD EPYC, Intel Xeon).", "melt and quench of the film with PET-MAD, 16 runs (147 atoms): 1,626 to 2,981 s each on 4 vCPUs (AMD EPYC).", "relaxation of the sheet on the film with PET-MAD and D3, 16 runs (183 atoms): 457 to 768 s each on 4 vCPUs (AMD EPYC).", "r²SCAN+rVV10 relaxation of the stack in our DFT code, 16 runs (183 atoms): 88 to 187 s each on 16 vCPUs (AMD EPYC, Intel Xeon)."]}